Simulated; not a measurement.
{"material": "amorphous SiO₂/largely crystalline HfO₂ with an oxide layer of 50% Ta and 50% V", "family": "dipole layers between amorphous silica and largely crystalline hafnia", "design": {"dopant": "Ta", "codopant": "V", "share": 50}, "added_cations_1e14_per_cm2": {"Ta": 3.63, "V": 3.63}, "method": "Learned potentials made this structure. NEP89 quenched the two films, and PET-MAD relaxed them, and then, with every mass set to 25 u, melted the middle of the stack at 5000 K, held it at 3200 K for 4.5 ps, cooled it to 1400 K in 9 ps and then to 100 K, and relaxed it. r²SCAN at 500 eV (PAW, Γ point, dipole correction) then relaxed it for up to 12 steps, towards 0.12 eV/Å. Atoms tagged 0 stayed where the potentials put them, and those tagged 2 moved as one body. The undoped stacks' and crystalline oxides' values were calculated beforehand in the DFT code, with the same PAW files. A threshold shift is the vacuum step of a blank, which is the same stack with a layer of HfO₂, less this stack's.", "check_against_measurements": "This method missed its check: for six elements, differences between mean shifts were 0.32 V off, where 0.25 was allowed and predicting no change gives 0.44. That supports a large change's direction, and not its size. The other quantities are unchecked. No measured shift was compared for V.", "limits": "There is no silicon channel, gate metal or fixed charge, and the layer was put at the interface by hand. The potentials have no explicit long-range electrostatics. PET-MAD's energies favour large dipoles more than r²SCAN's do, so it probably exaggerates differences between layers. The slab's free faces can set its gap. The melt's height is fixed by an assumed volume for each oxide, which the added thickness mostly repeats.", "note": "This is one small glass. Its step scatters from glass to glass by 0.6 to 1.2 V, depending on the layer, so only the mean of many is a prediction. A state's shares are as the DFT code divides it among the atoms, and another division would give other shares.", "zero_of_the_shifts": "The blank only adds HfO₂ to HfO₂, which should shift nothing, yet its vacuum step lies 0.26 ± 0.05 V from that of the stack with no layer, for an unknown cause. So the zero of these shifts is unsure by about that much, and those from the blank were mostly more negative than the measured ones.", "threshold_shift_of_all_cells_V": {"mean": -0.324, "standard_error": 0.056, "cells": 124, "mean_from_the_stack_with_no_layer": -0.07}, "r2SCAN": {"vacuum_step_hafnia_less_silica_eV": -2.136, "slab_gap_eV": 2.692, "highest_filled_state_shares": {"O": 0.95, "Si": 0.0, "Hf": 0.04, "V": 0.0, "Ta": 0.0}, "lowest_empty_state_shares": {"O": 0.26, "Si": 0.0, "Hf": 0.01, "V": 0.71, "Ta": 0.02}, "threshold_shift_V": 0.274, "largest_force_left_eV_per_angstrom": 0.089, "dopants": {"Ta": {"effective_coordination_number": 5.26, "oxygen_bond_angstrom": 1.955, "share_of_its_oxygens_on_Si": 0.05, "share_of_its_oxygens_on_Hf": 0.47}, "V": {"effective_coordination_number": 3.91, "oxygen_bond_angstrom": 1.708, "share_of_its_oxygens_on_Si": 0.07, "share_of_its_oxygens_on_Hf": 0.47}}, "Si_O_Si_bridges": 46, "oxygens_on_one_Si": 4, "O_O_bonds": 0}, "structure_from_the_learned_potentials": {"cell_angstrom": [10.5, 10.5, 30.0], "elements": "O O O O Si O Si O O O O O Si O O Si Si Si O Si Si O O O Si O Si O O Si O O O Si O O O O O Si Si O O Si O O O O O Si Si O O O O O O Si Si O Si O O O Si Si O O Si O O Si O Hf Hf O O O O O O O O O O O O Hf O O Hf Hf O O O Hf Hf O O Hf O Hf Hf O Hf Hf Hf Hf O O Hf O Hf O O O O O O O O O O Hf O O O O Hf Hf Hf Hf O O O O Hf O Hf O O Hf O O O V O O O O O O O O O V Ta O O O V O O O V O Ta O O Ta O Ta", "tags": "0100111100100001010001101111000100100000111011001000101111110001101011012121122222111221122212221112111211211122221211112111212221121222222121111111111111111111111111111111", "positions_angstrom": [[7.958, 3.794, 7.708], [5.881, 1.349, 11.408], [5.118, 6.359, 5.408], [9.864, 5.05, 6.158], [3.018, 9.537, 9.742], [1.039, 2.734, 9.952], [3.924, 4.868, 10.534], [6.292, 8.603, 10.006], [9.252, 0.925, 7.86], [0.346, 1.408, 5.727], [4.648, 3.832, 11.614], [6.62, 9.999, 7.722], [1.799, 3.466, 8.671], [5.679, 4.941, 7.497], [5.818, 0.955, 5.549], [10.31, 7.736, 12.338], [1.825, 1.175, 6.404], [4.416, 8.353, 12.4], [1.164, 7.209, 6.615], [4.845, 2.131, 6.1], [5.746, 4.946, 5.864], [6.273, 3.558, 9.738], [5.064, 6.014, 10.187], [1.703, 10.051, 6.41], [1.004, 1.193, 10.523], [0.399, 1.259, 12.032], [6.236, 7.087, 10.597], [5.887, 7.619, 12.117], [5.318, 7.782, 7.738], [0.31, 5.913, 7.189], [3.46, 8.271, 6.063], [1.766, 5.486, 13.744], [8.858, 8.914, 8.889], [5.643, 9.071, 8.671], [3.592, 8.603, 10.974], [2.117, 8.838, 8.489], [7.311, 4.863, 5.4], [4.976, 3.59, 5.348], [1.847, 2.175, 7.692], [2.095, 8.552, 6.89], [9.037, 7.368, 9.445], [9.967, 9.278, 12.676], [7.497, 2.995, 11.844], [9.296, 1.217, 6.23], [3.091, 6.787, 16.167], [3.25, 4.02, 9.294], [4.357, 10.012, 8.989], [9.771, 6.56, 8.215], [7.662, 6.581, 9.956], [6.4, 3.652, 8.181], [5.002, 7.804, 6.138], [8.697, 2.614, 5.654], [9.874, 7.403, 10.816], [8.28, 0.032, 5.681], [0.078, 0.106, 9.784], [8.106, 0.704, 10.226], [2.695, 5.578, 11.282], [9.108, 10.495, 9.162], [7.538, 1.34, 11.604], [1.409, 7.648, 12.283], [6.719, 10.214, 6.085], [3.318, 1.574, 5.826], [5.481, 2.404, 7.61], [10.418, 0.704, 14.478], [9.935, 0.351, 12.973], [8.514, 4.124, 6.212], [2.419, 0.401, 10.401], [6.064, 8.851, 5.46], [5.964, 2.997, 11.211], [4.304, 9.678, 13.344], [1.253, 4.799, 7.922], [2.396, 6.422, 12.634], [6.31, 2.345, 22.828], [0.688, 9.395, 20.247], [7.775, 2.343, 24.221], [6.221, 5.842, 19.561], [7.7, 3.63, 20.514], [1.057, 5.846, 22.831], [1.057, 9.35, 22.828], [1.06, 2.349, 22.838], [9.033, 9.359, 22.63], [3.821, 7.599, 24.587], [6.052, 1.795, 18.359], [6.943, 10.135, 16.939], [1.329, 5.649, 18.382], [6.627, 4.091, 24.65], [3.784, 9.36, 22.632], [2.582, 2.79, 20.907], [2.787, 2.915, 17.19], [3.819, 4.097, 24.598], [5.197, 7.594, 23.122], [7.78, 5.842, 24.22], [9.418, 6.21, 19.25], [1.382, 7.598, 24.64], [9.035, 2.346, 22.639], [5.191, 0.596, 23.12], [0.181, 5.662, 14.921], [9.319, 9.206, 19.308], [1.062, 8.514, 18.363], [10.441, 0.598, 23.123], [5.262, 0.459, 21.027], [2.529, 1.244, 18.285], [4.344, 9.256, 20.208], [6.632, 7.593, 24.646], [0.832, 5.815, 20.28], [7.798, 9.468, 20.581], [7.78, 9.347, 24.217], [6.075, 2.263, 20.257], [10.34, 0.537, 21.036], [2.533, 10.189, 19.876], [2.529, 5.846, 24.217], [6.307, 9.345, 22.832], [2.528, 2.347, 24.225], [9.067, 4.097, 24.594], [10.364, 4.151, 21.029], [1.375, 0.596, 24.649], [3.848, 2.132, 19.617], [4.174, 8.237, 18.302], [0.281, 7.628, 21.069], [5.422, 1.203, 15.226], [9.066, 0.595, 24.595], [5.705, 6.578, 16.461], [5.022, 3.96, 21.048], [4.366, 5.79, 20.284], [6.624, 0.596, 24.646], [6.223, 9.245, 19.266], [3.817, 0.598, 24.594], [1.379, 4.1, 24.652], [10.444, 7.598, 23.118], [9.422, 2.409, 20.287], [9.599, 7.741, 17.743], [10.443, 4.095, 23.126], [7.693, 7.62, 21.116], [9.034, 5.848, 22.634], [9.071, 7.6, 24.587], [3.787, 5.843, 22.634], [2.528, 9.35, 24.215], [3.784, 2.35, 22.64], [5.192, 4.092, 23.125], [8.449, 1.806, 16.082], [6.308, 5.841, 22.835], [7.899, 5.75, 20.503], [4.928, 7.592, 21.081], [1.16, 2.184, 19.688], [7.814, 1.077, 20.409], [8.596, 3.401, 16.806], [3.92, 5.509, 18.195], [9.167, 4.649, 15.794], [1.132, 3.748, 15.364], [2.887, 1.657, 14.765], [7.686, 7.663, 17.41], [3.718, 7.134, 13.206], [9.839, 9.243, 16.29], [2.63, 7.141, 19.951], [2.049, 9.604, 15.328], [2.68, 3.168, 15.538], [2.351, 7.141, 17.953], [6.949, 3.607, 16.906], [0.422, 6.887, 16.43], [0.844, 0.772, 17.197], [4.334, 5.658, 16.508], [3.718, 0.253, 17.082], [5.039, 8.961, 15.774], [4.087, 4.331, 15.384], [0.537, 10.31, 15.834], [9.771, 6.742, 13.498], [6.626, 1.432, 16.621], [8.356, 0.736, 12.844], [9.288, 3.072, 18.363], [5.987, 8.484, 17.364], [2.516, 4.678, 20.618], [3.923, 10.377, 15.143]]}, "structure_after_r2SCAN": {"cell_angstrom": [10.5, 10.5, 30.0], "elements": "O O O O Si O Si O O O O O Si O O Si Si Si O Si Si O O O Si O Si O O Si O O O Si O O O O O Si Si O O Si O O O O O Si Si O O O O O O Si Si O Si O O O Si Si O O Si O O Si O Hf Hf O O O O O O O O O O O O Hf O O Hf Hf O O O Hf Hf O O Hf O Hf Hf O Hf Hf Hf Hf O O Hf O Hf O O O O O O O O O O Hf O O O O Hf Hf Hf Hf O O O O Hf O Hf O O Hf O O O V O O O O O O O O O V Ta O O O V O O O V O Ta O O Ta O Ta", "tags": "0100111100100001010001101111000100100000111011001000101111110001101011012121122222111221122212221112111211211122221211112111212221121222222121111111111111111111111111111111", "positions_angstrom": [[7.958, 3.794, 7.708], [5.9, 1.324, 11.388], [5.118, 6.359, 5.408], [9.864, 5.05, 6.158], [3.025, 9.498, 9.737], [1.08, 2.701, 9.978], [3.921, 4.816, 10.47], [6.275, 8.582, 10.012], [9.252, 0.925, 7.86], [0.346, 1.408, 5.727], [4.657, 3.813, 11.578], [6.62, 9.999, 7.722], [1.799, 3.466, 8.671], [5.679, 4.941, 7.497], [5.818, 0.955, 5.549], [10.248, 7.585, 12.317], [1.825, 1.175, 6.404], [4.391, 8.141, 12.31], [1.164, 7.209, 6.615], [4.845, 2.131, 6.1], [5.746, 4.946, 5.864], [6.318, 3.544, 9.741], [5.033, 5.97, 10.097], [1.703, 10.051, 6.41], [1.025, 1.149, 10.536], [0.376, 1.138, 12.038], [6.215, 7.026, 10.509], [5.878, 7.456, 12.056], [5.318, 7.782, 7.738], [0.31, 5.913, 7.189], [3.46, 8.271, 6.063], [1.71, 5.266, 13.612], [8.858, 8.914, 8.889], [5.643, 9.071, 8.671], [3.573, 8.471, 10.904], [2.117, 8.838, 8.489], [7.311, 4.863, 5.4], [4.976, 3.59, 5.348], [1.847, 2.175, 7.692], [2.095, 8.552, 6.89], [9.012, 7.354, 9.413], [9.877, 9.127, 12.636], [7.501, 2.963, 11.872], [9.296, 1.217, 6.23], [3.03, 6.246, 16.04], [3.284, 3.958, 9.228], [4.357, 10.012, 8.989], [9.771, 6.56, 8.215], [7.626, 6.547, 9.844], [6.4, 3.652, 8.181], [5.002, 7.804, 6.138], [8.697, 2.614, 5.654], [9.825, 7.296, 10.791], [8.28, 0.032, 5.681], [0.114, 0.092, 9.741], [8.143, 0.693, 10.239], [2.635, 5.49, 11.158], [9.129, 10.491, 9.156], [7.552, 1.313, 11.613], [1.353, 7.516, 12.291], [6.719, 10.214, 6.085], [3.318, 1.574, 5.826], [5.481, 2.404, 7.61], [10.439, 0.4, 14.475], [9.908, 0.199, 12.952], [8.514, 4.124, 6.212], [2.431, 0.337, 10.451], [6.064, 8.851, 5.46], [5.98, 2.97, 11.201], [4.279, 9.438, 13.276], [1.253, 4.799, 7.922], [2.333, 6.263, 12.55], [6.25, 1.782, 22.714], [0.632, 8.831, 20.124], [7.715, 1.779, 24.107], [6.174, 5.288, 19.432], [7.651, 3.078, 20.414], [0.997, 5.282, 22.718], [0.998, 8.786, 22.714], [1.0, 1.785, 22.724], [8.973, 8.795, 22.517], [3.761, 7.036, 24.473], [5.998, 1.296, 18.269], [6.886, 9.639, 16.848], [1.276, 5.083, 18.237], [6.567, 3.528, 24.536], [3.724, 8.796, 22.518], [2.518, 2.258, 20.815], [2.588, 2.428, 17.096], [3.76, 3.534, 24.484], [5.137, 7.03, 23.008], [7.72, 5.279, 24.106], [9.357, 5.684, 19.107], [1.322, 7.035, 24.526], [8.976, 1.783, 22.525], [5.131, 0.032, 23.006], [0.086, 5.266, 14.718], [9.255, 8.644, 19.196], [0.991, 7.953, 18.246], [10.381, 0.035, 23.009], [5.212, -0.103, 20.917], [2.455, 0.743, 18.196], [4.286, 8.708, 20.074], [6.573, 7.03, 24.532], [0.768, 5.256, 20.131], [7.739, 8.914, 20.463], [7.72, 8.784, 24.103], [6.022, 1.72, 20.165], [10.281, -0.033, 20.92], [2.47, 9.628, 19.752], [2.47, 5.282, 24.103], [6.247, 8.781, 22.718], [2.468, 1.783, 24.112], [9.007, 3.534, 24.48], [10.306, 3.603, 20.915], [1.316, 0.032, 24.536], [3.776, 1.584, 19.535], [4.122, 7.688, 18.18], [0.237, 7.065, 20.953], [5.359, 0.762, 15.179], [9.007, 0.032, 24.482], [5.657, 6.069, 16.306], [4.964, 3.417, 20.94], [4.31, 5.244, 20.144], [6.564, 0.032, 24.532], [6.17, 8.702, 19.148], [3.758, 0.035, 24.48], [1.319, 3.536, 24.538], [10.385, 7.035, 23.004], [9.369, 1.856, 20.166], [9.523, 7.225, 17.604], [10.384, 3.532, 23.012], [7.623, 7.062, 21.01], [8.974, 5.285, 22.52], [9.012, 7.036, 24.474], [3.727, 5.28, 22.52], [2.469, 8.787, 24.102], [3.725, 1.787, 22.526], [5.132, 3.528, 23.012], [8.415, 1.303, 15.975], [6.248, 5.278, 22.721], [7.847, 5.207, 20.37], [4.85, 7.042, 20.959], [1.097, 1.647, 19.616], [7.761, 0.524, 20.294], [8.574, 2.899, 16.679], [3.88, 4.966, 18.061], [9.158, 4.121, 15.644], [1.141, 3.376, 15.096], [2.81, 1.184, 14.669], [7.619, 7.149, 17.257], [3.69, 6.917, 13.102], [9.77, 8.733, 16.129], [2.565, 6.576, 19.814], [1.986, 9.143, 15.258], [2.612, 2.693, 15.432], [2.276, 6.588, 17.814], [6.923, 3.098, 16.784], [0.361, 6.364, 16.306], [0.752, 0.175, 17.196], [4.298, 5.141, 16.378], [3.689, -0.231, 17.037], [4.968, 8.483, 15.655], [4.067, 3.783, 15.292], [0.463, 9.834, 15.752], [9.707, 6.527, 13.424], [6.592, 0.94, 16.538], [8.349, 0.67, 12.852], [9.254, 2.556, 18.248], [5.922, 7.985, 17.226], [2.462, 4.135, 20.482], [3.846, 9.945, 15.091]]}, "run_times": ["melt and quench of 2 cells with the learned potential PET-MAD, 64 runs (172 atoms): 1,992 to 7,139 s each on 4 vCPUs (AMD EPYC, Intel Xeon).", "r²SCAN relaxation, 128 runs (172 atoms): 123 to 1,000 s each on 16 vCPUs (AMD EPYC, Intel Xeon).", "HSE06 single point, 4 runs (172 atoms): 624 to 1,039 s each on 16 vCPUs (AMD EPYC, Intel Xeon)."]}